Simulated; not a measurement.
{"formula": "Zn2Sn2AsP3", "space_group": "C2", "property": "point defect", "of": {"defect": "Zn vacancy"}, "method": {"name": "DD-RSH-CAM supercell at one k-point, with the atoms held where r²SCAN left them after a search in PBEsol, and corrected for its size", "program": "VASP 6.6.1, with our DFT code for the band gap and the permittivities, and pydefect 0.10.1 for the correction"}, "notes": ["Charges from +2 to −2 were calculated, in a supercell of 48 atoms whose images lie 10.7 Å apart. There, at one mean-value k-point, away from Γ, VASP relaxed 29 defect structures with PBEsol, and then, with r²SCAN, the best at each charge that the defect held. A relaxation stops, often at its first step in the second functional, once it is predicted to gain under 4 meV more in the first or 8 meV in the second, and that gain is counted. One that runs out of steps may have up to 50 meV left. The size correction (after Kumagai and Oba) uses a static permittivity of 13.2 to 13.7 by axis.", "VASP then ran DD-RSH-CAM on four of the defect's structures and on the perfect cell, with the atoms held. Those are the states that were stable in r²SCAN or might become so, and the hybrid hasn't tested any other charge. The valence-band top is the perfect cell's highest level, moved by r²SCAN's step from its k-point to the true top, and the gap of 1.5 eV is DD-RSH-CAM's by our DFT code. These values leave out spin–orbit coupling, which narrows the ground state's gap by 0.04 eV. DD-RSH-CAM's share of exact exchange falls from 100% at short range to 9% at long range, which is the inverse of the crystal's electronic permittivity, and is half way between at 0.4 Å.", "At a charge of 0 or above, the vacancy's holes can bond the anions around it in many ways. So further starting structures brought those anions together, or moved one towards the empty site. The most promising new structures, if any, were also relaxed in r²SCAN, and count where it finds them clearly lower. A still lower one isn't ruled out."], "caution": "Some of these results are doubtful; see the notes after them.", "values": {"host_band_gap_eV": 1.46, "stable_charges": null, "transition_levels": [{"charges": "+2/+1", "above_valence_band_eV": 0.5, "below_conduction_band_eV": 0.96}, {"charges": "+1/0", "above_valence_band_eV": null, "below_conduction_band_eV": null}, {"charges": "0/-2", "above_valence_band_eV": null, "below_conduction_band_eV": null}]}, "structure": {"cell": {"a": 12.781, "b": 5.695, "c": 5.71, "beta": 116.55}, "sites": [["Zn", "4c", 0.1293, 0, 0.8695], ["Sn", "4c", 0.1256, 0.512, 0.379], ["As", "2a", 0, 0.229, 0], ["P", "2b", 0, 0.7797, 0.5], ["P", "4c", 0.2501, 0.2582, 0.7693]], "relaxed_in": "r²SCAN", "starting_structure": "a calculated one from the Open Quantum Materials Database"}, "ground_state": {"method": "r²SCAN", "program": "our DFT code", "energy_above_hull_meV_per_atom": 3, "magnetic_order": "none"}, "notes_on_the_results": {"notes": ["The study in r²SCAN has these doubts. The closed shell at a charge of 0 came out unstable beside a stable open one, from whose structure it wasn't started. So a lower form or spin of it may have been missed, and its energy and levels aren't settled. That charge may be the lowest in mid-gap, so the energy there isn't settled. The hybrid ran only on its structures, so a level beside a charge of 0 isn't settled here either.", "As the Fermi level rises through the gap, the defect's charge seems to go from +2 to +1, then 0, then −2. (+2/+1) lies 0.50 eV above the valence-band top and 0.96 eV below the conduction-band bottom. (+1/0) isn't settled, and came out 0.58 eV above the valence-band top and 0.88 eV below the conduction-band bottom. (0/−2) isn't settled, and came out 0.60 eV above the valence-band top and 0.86 eV below the conduction-band bottom. It takes more than one electron at once (negative U), and there the charge −1 lies 0.51 eV higher by a hydrogen-like estimate.", "Counting from the valence-band top, the study from r²SCAN's energies, in HSE06's gap of 1.4 eV, has (+2/+1) at 0.39 eV; (+1/−2) at 0.52 eV. That puts (+2/+1) 1.01 eV and (+1/−2) 0.87 eV below HSE06's conduction-band bottom. Not all of that study's levels are settled.", "At a charge of −2, its 3 nearest P (at first 2.38 Å away) move about 0.15 Å inwards, and its nearest As (at first 2.47 Å away) moves about 0.25 Å inwards. At a charge of 0, one P atom nearby moves 2.3 Å, into the empty site, and then has 2 P at 2.29 Å and 1 As at 2.46 Å. At a charge of +1, with one unpaired electron and 64% of the atoms' spin on two Sn and two P, one As atom nearby moves 2.3 Å, into the empty site, and then has 3 P at 2.42 to 2.44 Å. At a charge of +2, one As atom nearby moves 2.2 Å, into the empty site, and then has 3 P at 2.40 Å.", "At a charge of 0 it has in effect become P on Zn's site beside a vacancy of P. At a charge of +1 and +2 it has in effect become As on Zn's site beside a vacancy of As. No barrier to that change was calculated, so a plain vacancy may persist, with other levels. Only the nearest neighbours are listed, so longer bonds may be left out.", "The remaining notes are on the crystal's structure and ground state.", "At its size, the gap in r²SCAN is typically 20 to 40% too narrow, by our tests, and can be under half the real one."], "on_the_method": {"known_error": "This sort of defect wasn't checked systematically, but donors' levels deeper than 0.1 eV were 0.4 eV from measured ones on average, and anion vacancies' 0.2 eV."}}, "run_times": {"this_property": ["Our DFT code, r²SCAN DFPT permittivity and Born charges with their ground state (8 atoms, 128 k-points, 9×9×9 k-mesh for the density and further k-points of its own for the field's response): 89 s on 16 vCPUs (AMD EPYC).", "Our DFT code, RPA@r²SCAN dielectric matrix at one q-point with its ground state (8 atoms, 4 k-points, 775 empty bands, 150 eV screening cutoff): 20 s on 16 vCPUs (Intel Xeon).", "Our DFT code, DD-RSH-CAM single point (8 atoms, 75 k-points): 1.8 min on 16 vCPUs (Intel Xeon).", "Our DFT code, DD-RSH-CAM's screened stand-in single point with band energies (8 atoms, 75 k-points, bands at 3 k-points): 2.4 min on 16 vCPUs (Intel Xeon).", "Our DFT code, r²SCAN single point (8 atoms, 48 k-points): 13 s on 4 vCPUs (Intel Xeon Platinum 8488C).", "Our DFT code, HSE06 single point with band energies (8 atoms, 75 k-points, bands at 3 k-points): 86 s on 16 vCPUs (Intel Xeon).", "Our DFT code, r²SCAN single point with band energies (8 atoms, 5×5×5 k-mesh, bands at 4 k-points): 14 s on 4 vCPUs (Intel Xeon).", "Our DFT code, r²SCAN DFPT Γ-point phonons, permittivity and Born charges with their ground state (8 atoms, 128 k-points, 9×9×9 k-mesh for the density and further k-points of its own for the field's response): 2.2 min on 16 vCPUs (AMD EPYC).", "pydefect, finite-size charge corrections, 22 runs: 2 to 4 s each on 4 vCPUs, summing to 49 s.", "Its runs, timed or not, include those on the perfect crystal, and the semilocal search for the defect's structures."]}}